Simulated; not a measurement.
{"property": "core-level binding energies and their shifts (XPS)", "surface": "amorphous Al₂O₃ with 7.2 F per nm²", "species": "SiMe2(NMe2)2 (bis(dimethylamino)dimethylsilane), adsorbed whole. 2 of its N are each bonded to 1 Al of the surface.", "structure_from": "r²SCAN+rVV10 in our DFT code relaxed it, after a search with a learned potential. It's the lowest structure found in which the adsorbate stays whole, and its reactions, which may lead lower, weren't searched for. In that functional it lies at -2.09 eV from the clean slab and the free adsorbate.", "slab": "The slab was cut from a glass that the learned potential PET-MAD-S 1.6 quenched from the melt, and that r²SCAN+rVV10 relaxed to zero stress. Its lower part is held, and carries three split water molecules. That potential placed the water, and annealed the slab, and r²SCAN+rVV10 then chose among several forms. The top's F atoms took the places of the hydroxyls from four split water molecules. Here its cell has 36 Al, 53 O, 8 F, 24 H, Si, 6 C and 2 N in all, on 1.11 nm², which makes 0.90 of the added species per nm². This is one patch of 1.1 nm² of one glass, whose sites differ from each other and from other patches'. The clean face is metastable, as a rearranged form of a slab of 103 atoms lies about 1.2 eV lower in r²SCAN+rVV10.", "definition": "A binding energy is the energy that takes one electron out of that atom's core shell, with the other electrons relaxed and the nuclei held, as in the main line of an X-ray photoelectron spectrum (XPS). It counts from the clean face's vacuum level, with the substrate's own lines held where they are on the clean face, as spectra are aligned in practice. A measured spectrum counts from the sample's Fermi level, and so lies several eV lower, so it's the distances between the lines here, the substrate's included, that compare with one. A shift is this line less the other, so that a positive one is a higher binding energy. Its initial-state part is the change in the depth of the shell's Kohn–Sham level without a hole, and its final-state part is the rest, which is negative where the hole is better screened. Satellites, multiplets and vibrations are left out.", "method": "Plane-wave PAW DFT in VASP 6.6.1, in r²SCAN, HSE06 and PBEsol, all on that one structure, with a cutoff of 450 eV, real-space projectors, Gaussian smearing of 0.05 eV, the Γ point, and the Coulomb kernel cut off across the vacuum. The PAW files are Al_GW, O, F, H, Si_GW, C and N_GW. Each energy is the difference of two self-consistent total energies, with and without the hole (ΔSCF). The hole is spherical and has no spin, and the rest of the core is frozen. The runs have no spin. The electron leaves the slab. Our own classical correction turns the thin slab, with a hole in every cell, into a thick solid with one hole. It treats the hole as a charge in a layered dielectric (after Komsa and Pasquarello, Phys. Rev. Lett. 110, 095505, 2013), whose permittivity is the slab's own answer to a field in r²SCAN. With a hole the bands' fillings are held, with few or no empty bands, so VASP's warnings of too few bands and of their order are expected. The energy is minimised until a step gains under 3 meV, or for at most 16 steps (twice, if those still gain over 30), in PBEsol from the ground state's orbitals, and then in each other functional from the last one's. That aims at the state which grows out of the ground state, though where the hole pulls an empty level down, electrons can drift into it. Charges are Bader's, from critic2, and count the hole's own. They're only a rough guide to a shift, since a hole makes its atom's basin swell, and the border between two atoms of one element moves easily. So a species' gain of Bader electrons overstates what the hole draws from the slab, most of all where its atom is bonded to the surface. A bond here is a distance within about 0.4 Å of the sum of two covalent radii.", "scale": "The calculation gives only differences, so each functional is made to match one measured line of each element, which no shift depends on: Si 2p3/2 at 107.1 eV in SiH4 gas (our estimate from the 107.3 eV that Ozaki et al., 2016 give for Si 2p, which we take for the doublet's centre); N 1s at 405.52 eV in NH3 gas (as given by Jana and Herbert, 2023); C 1s at 290.84 eV in CH4 gas (as given by Wang and Chong, 2025); Al 2p3/2 at 72.7 eV from the Fermi level in aluminium (as given by Preobrajenski et al., 2021), with HSE06 made to match r²SCAN on AlCl3 gas instead; O 1s at 539.9 eV in H2O gas (as given by Ozaki et al., 2016). ", "known_errors": "Our lab check was on OH, water and small molecules on oxides, half of them on TiO₂. r²SCAN missed 14 measured shifts between two lines of one element in one sample by 0.30 eV on average, or 11% of their mean size (HSE06 by 0.31 eV and PBEsol by 0.29 eV), and by 1.1 at most, and had the right sign in 14 of the 14 of 0.2 eV or more. It missed 4 distances between lines of unlike elements by 0.34 eV on average, or 0.16% (HSE06 by 0.26 eV and PBEsol by 0.53 eV), and by 0.5 at most. That met our own marks. It had no case like this one, with such a species on this sort of substrate, so these values' errors may be larger. The scale of Al is set in a metallic crystal, and carries over to other materials less well. On such scales r²SCAN's binding energies of gases were off from measurements by -0.1 to +0.1 eV for Sn, -1.2 to -0.3 eV for Ti, -1.1 to -0.3 eV for Cr, +0.3 to +0.4 eV for Fe and +0.2 to +0.9 eV for Co (at most 0.3%), and no other element was tested. A distance between such a line and another element's has that error too, and shifts between like compounds should be surer. On the molecules by which we chose the PAW files, r²SCAN's shifts differed on average from those of all-electron PySCF, whose whole core relaxes, by 0.18 eV for Si (7%; 6 molecules; 0.11 eV in the final-state part alone), 0.04 eV for N (1%; 8 molecules; 0.02 eV in the final-state part alone), 0.05 eV for C (1%; 10 molecules; 0.03 eV in the final-state part alone), 0.15 eV for Al (6%; 6 molecules; 0.09 eV in the final-state part alone) and 0.03 eV for O (2%; 8 molecules; 0.05 eV in the final-state part alone). In tests on a few insulators and semiconductors, a line moved by 0.03 eV on average and 0.16 at most with the holes twice as far apart, at the same coverage (21 holes, in PBEsol); by 0.03 eV on average and 0.10 at most with a thicker slab (9 holes, in PBEsol); by 0.01 eV on average and 0.08 at most with a finer k-mesh (15 holes, in PBEsol); by 0.03 eV on average and 0.13 at most with a cutoff of 600 eV and exact projectors (9 holes, in r²SCAN). Between our thin slabs of one compound, the distance of the substrate's own lines from each other varies by up to about 0.4 eV (0.7 in SrTiO₃). No shift of a surface species from a free molecule was checked against measurements, and such a one also has the error of the face's vacuum level. The lines are for this coverage, and include the field of the species in the other cells. In three PBEsol tests outside metals, a quarter of the coverage moved a line by 0.14 to 0.37 eV, or 14 to 27% of the species' change to the vacuum level. A line also depends on its structure: bonds 0.02 Å shorter moved one molecule's Hf 4f by 0.22 eV.", "substrate": {"about": "Its own lines are of a hole on one atom near the clean slab's middle, which is only 5 Å under its outermost atoms, moved by their initial-state shifts to the mean of that element's atoms there.", "binding_energy_eV": {"Al 2p3/2": {"r²SCAN": 81.18, "HSE06": 81.2, "PBEsol": 80.92}, "O 1s": {"r²SCAN": 537.72, "HSE06": 537.72, "PBEsol": 537.74}}, "standard_deviation_of_those_atoms'_levels_in_r²SCAN_eV": {"Al": 0.41, "O": 0.36}, "electronic_permittivity_in_the_slab's_middle_in_r²SCAN": 2.8, "change_of_the_vacuum_level_from_the_clean_face's_in_r²SCAN_eV": -2.33}, "lines": [{"line": "Si 2p3/2", "atom": "Si1", "which_is": "Si in SiMe2(NMe2)2, bonded to 2 N and 2 C", "atoms_like_it_with_itself": 1, "bond_lengths_ang": {"N": [1.79, 1.82], "C": [1.85, 1.87]}, "height_over_the_clean_face's_outermost_heavy_atom_ang": 1.4, "binding_energy_eV": {"r²SCAN": 108.47, "HSE06": 108.55, "PBEsol": 108.36}, "shifts": [{"from": "free SiMe2(NMe2)2's Si bonded to 2 N and 2 C", "eV": {"r²SCAN": 2.53, "HSE06": 2.58, "PBEsol": 2.46}, "initial-state_part_in_r²SCAN_eV": 3.31, "final-state_part_in_r²SCAN_eV": -0.78}], "in_r²SCAN": {"bader_charge_without_and_with_the_hole_e": [2.89, 2.26], "species'_gain_of_bader_electrons_with_the_hole": 0.09, "correction_for_the_hole's_images_already_included_eV": 3.19}}, {"line": "N 1s", "atom": "N2", "which_is": "N in SiMe2(NMe2)2, bonded to 2 C and Si, and to Al of the surface", "atoms_like_it_with_itself": 1, "bond_lengths_ang": {"C": [1.49, 1.49], "Si": [1.79], "surface Al": [2.22]}, "height_over_the_clean_face's_outermost_heavy_atom_ang": 1.1, "binding_energy_eV": {"r²SCAN": 406.28, "HSE06": 406.36, "PBEsol": 406.35}, "shifts": [{"from": "free SiMe2(NMe2)2's N bonded to 2 C and Si", "eV": {"r²SCAN": 2.62, "HSE06": 2.68, "PBEsol": 2.54}, "initial-state_part_in_r²SCAN_eV": 3.49, "final-state_part_in_r²SCAN_eV": -0.87}], "in_r²SCAN": {"bader_charge_without_and_with_the_hole_e": [-1.54, -1.34], "species'_gain_of_bader_electrons_with_the_hole": 0.11, "correction_for_the_hole's_images_already_included_eV": 3.17}}, {"line": "N 1s", "atom": "N3", "which_is": "N in SiMe2(NMe2)2, bonded to 2 C and Si, and to Al of the surface", "atoms_like_it_with_itself": 1, "bond_lengths_ang": {"C": [1.5, 1.5], "Si": [1.82], "surface Al": [2.1]}, "height_over_the_clean_face's_outermost_heavy_atom_ang": 0.4, "binding_energy_eV": {"r²SCAN": 406.6, "HSE06": 406.71, "PBEsol": 406.66}, "shifts": [{"from": "free SiMe2(NMe2)2's N bonded to 2 C and Si", "eV": {"r²SCAN": 2.94, "HSE06": 3.03, "PBEsol": 2.85}, "initial-state_part_in_r²SCAN_eV": 3.94, "final-state_part_in_r²SCAN_eV": -1.0}], "in_r²SCAN": {"bader_charge_without_and_with_the_hole_e": [-1.54, -1.33], "species'_gain_of_bader_electrons_with_the_hole": 0.11, "correction_for_the_hole's_images_already_included_eV": 3.09}}, {"line": "C 1s", "atom": "C4", "which_is": "C in SiMe2(NMe2)2, bonded to 3 H and N", "atoms_like_it_with_itself": 4, "bond_lengths_ang": {"H": [1.09, 1.09, 1.1], "N": [1.49]}, "height_over_the_clean_face's_outermost_heavy_atom_ang": 1.0, "binding_energy_eV": {"r²SCAN": 292.56, "HSE06": 292.63, "PBEsol": 292.46}, "shifts": [{"from": "free SiMe2(NMe2)2's C bonded to 3 H and N", "eV": {"r²SCAN": 1.53, "HSE06": 1.58, "PBEsol": 1.45}, "initial-state_part_in_r²SCAN_eV": 2.34, "final-state_part_in_r²SCAN_eV": -0.81}], "in_r²SCAN": {"bader_charge_without_and_with_the_hole_e": [0.28, -0.8], "species'_gain_of_bader_electrons_with_the_hole": 0.08, "range_of_the_like_atoms'_initial-state_shifts_from_this_one_eV": [-0.03, 0.37], "correction_for_the_hole's_images_already_included_eV": 3.15}}, {"line": "C 1s", "atom": "C5", "which_is": "C in SiMe2(NMe2)2, bonded to 3 H and Si", "atoms_like_it_with_itself": 1, "bond_lengths_ang": {"H": [1.09, 1.09, 1.09], "Si": [1.85]}, "height_over_the_clean_face's_outermost_heavy_atom_ang": 1.1, "binding_energy_eV": {"r²SCAN": 291.2, "HSE06": 291.26, "PBEsol": 291.18}, "shifts": [{"from": "free SiMe2(NMe2)2's C bonded to 3 H and Si", "eV": {"r²SCAN": 1.62, "HSE06": 1.66, "PBEsol": 1.54}, "initial-state_part_in_r²SCAN_eV": 2.36, "final-state_part_in_r²SCAN_eV": -0.74}], "in_r²SCAN": {"bader_charge_without_and_with_the_hole_e": [-0.82, -1.42], "species'_gain_of_bader_electrons_with_the_hole": 0.07, "correction_for_the_hole's_images_already_included_eV": 3.16}}, {"line": "C 1s", "atom": "C6", "which_is": "C in SiMe2(NMe2)2, bonded to 3 H and Si", "atoms_like_it_with_itself": 1, "bond_lengths_ang": {"H": [1.09, 1.09, 1.09], "Si": [1.87]}, "height_over_the_clean_face's_outermost_heavy_atom_ang": 3.2, "binding_energy_eV": {"r²SCAN": 291.72, "HSE06": 291.79, "PBEsol": 291.69}, "shifts": [{"from": "free SiMe2(NMe2)2's C bonded to 3 H and Si", "eV": {"r²SCAN": 2.14, "HSE06": 2.19, "PBEsol": 2.06}, "initial-state_part_in_r²SCAN_eV": 2.81, "final-state_part_in_r²SCAN_eV": -0.67}], "in_r²SCAN": {"bader_charge_without_and_with_the_hole_e": [-0.8, -1.42], "species'_gain_of_bader_electrons_with_the_hole": 0.09, "correction_for_the_hole's_images_already_included_eV": 3.36}}, {"line": "Al 2p3/2", "atom": "Al7", "which_is": "surface Al bonded to 2 F and 2 O, and to N of the species", "atoms_like_it_with_itself": 1, "bond_lengths_ang": {"F": [1.69, 1.77], "O": [1.8, 1.92], "species N": [2.22]}, "height_over_the_clean_face's_outermost_heavy_atom_ang": -0.8, "binding_energy_eV": {"r²SCAN": 81.24, "HSE06": 81.25, "PBEsol": 80.93}, "shifts": [{"from": "the substrate's own line", "eV": {"r²SCAN": 0.06, "HSE06": 0.06, "PBEsol": 0.01}, "initial-state_part_in_r²SCAN_eV": -0.17, "final-state_part_in_r²SCAN_eV": 0.23}], "in_r²SCAN": {"bader_charge_without_and_with_the_hole_e": [2.5, 2.94], "correction_for_the_hole's_images_already_included_eV": 2.96}}, {"line": "Al 2p3/2", "atom": "Al8", "which_is": "surface Al bonded to F and 4 O, and to N of the species", "atoms_like_it_with_itself": 1, "bond_lengths_ang": {"F": [1.82], "O": [1.83, 1.89, 1.93, 2.19], "species N": [2.1]}, "height_over_the_clean_face's_outermost_heavy_atom_ang": -1.7, "binding_energy_eV": {"r²SCAN": 81.77, "HSE06": 81.78, "PBEsol": 81.43}, "shifts": [{"from": "the substrate's own line", "eV": {"r²SCAN": 0.59, "HSE06": 0.58, "PBEsol": 0.51}, "initial-state_part_in_r²SCAN_eV": 0.67, "final-state_part_in_r²SCAN_eV": -0.08}], "in_r²SCAN": {"bader_charge_without_and_with_the_hole_e": [2.51, 2.91], "correction_for_the_hole's_images_already_included_eV": 2.88}}], "agreement_of_the_functionals": {"shifts_whose_sign_they_agree_on": 7, "shifts_whose_sign_they_disagree_on": 0, "other_shifts_within_0.1_eV_of_zero_in_one_or_more": 1, "their_mean_span": "0.12 eV, or 7% of the shifts' mean size"}, "clean_face's_top_atoms'_binding_energies_in_r²SCAN_eV": ["Al bonded to 2 F and 2 O, 1.0 Å deep: 81.18", "Al bonded to 2 F and 2 O, 2.4 Å deep: 81.94", "Al bonded to 2 F and 3 O, 1.5 Å deep: 81.08", "Al bonded to F and 4 O, 2.0 Å deep: 82.10", "Al bonded to 4 O and 2 F, 2.7 Å deep: 81.97", "Al bonded to 4 O, 2.9 Å deep: 80.53", "Al bonded to 4 O, 2.7 Å deep: 81.53"], "structure": {"about": "In Å, with z along the outward normal. The atoms with lines are numbered, and the rest of the species and the slab's nearest atoms follow.", "cell_ang": [[10.363, 0.0, 0.0], [-0.074, 10.699, 0.0], [0.0, 0.0, 25.0]], "atoms": ["Si1 0.00 0.00 0.00", "N2 1.66 -0.59 -0.34", "N3 -0.42 1.43 -1.05", "C4 2.70 0.47 -0.36", "C5 -1.28 -1.31 -0.26", "C6 -0.06 0.57 1.78", "Al7 1.88 -1.72 -2.24", "Al8 0.11 1.25 -3.07", "H -0.99 -2.23 0.24", "H -2.23 -0.98 0.17", "H -1.44 -1.56 -1.31", "H -0.98 1.11 1.99", "H 0.78 1.22 2.06", "H -0.04 -0.30 2.44", "C 0.13 2.71 -0.48", "C -1.91 1.59 -0.97", "H -0.08 3.53 -1.16", "H -0.34 2.91 0.49", "H 1.20 2.65 -0.35", "H -2.23 1.67 0.07", "H -2.42 0.76 -1.44", "H -2.18 2.53 -1.47", "C 2.04 -1.56 0.73", "H 1.27 -2.31 0.86", "H 2.22 -1.04 1.67", "H 2.96 -2.06 0.42", "H 2.67 1.07 0.55", "H 2.56 1.11 -1.23", "H 3.67 -0.01 -0.45", "F 3.54 -1.72 -1.94", "F 0.78 -2.83 -1.42", "O 1.19 -0.29 -3.10", "F 1.50 2.36 -2.69", "O -1.36 0.25 -3.52", "O 1.96 -3.16 -3.51", "O -1.04 2.67 -3.70", "O 1.09 1.52 -5.01", "F 0.86 -5.30 -1.94", "O -0.73 -2.70 -3.44", "Al -2.38 1.57 -4.17", "Al 0.42 -4.00 -2.93", "F 3.27 -1.35 -4.68", "Al 2.43 2.57 -4.22", "Al 2.00 -0.11 -4.81", "O 3.39 1.05 -4.03", "O -4.05 2.13 -3.67", "Al -0.90 -1.22 -4.34", "Al 3.27 -3.15 -4.77", "Al -0.47 4.10 -4.58", "F -4.02 -5.84 -2.80", "O -4.32 -0.51 -3.87", "F -3.28 -3.36 -3.46", "O 0.51 -1.14 -5.42"]}, "run_times": ["the ground state of a slab in VASP, in PBEsol and then r²SCAN and then HSE06, with its answer to a field (130 atoms): 919 s on 16 vCPUs (AMD EPYC).", "a core hole of a slab in VASP, in PBEsol and then r²SCAN and then HSE06, 8 runs (130 atoms): 362 to 624 s each on 16 vCPUs (AMD EPYC, Intel Xeon)."]}